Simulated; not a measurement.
{"material": "amorphous Si₅₈Al₁₆Ti₁₅B₁₁ oxide", "nominal_atomic_percent": {"Al": 5.58, "B": 3.84, "O": 65.1, "Si": 20.24, "Ti": 5.24}, "how_its_cells_were_made": "The learned potential PET-MAD-S 1.6 cooled 6 melts of about 100 atoms (starting temperature 4300 to 4500 K) at 120 K/ps, with its pressure corrected to DFT's, to 45% of their starting temperature, and then to 300 K in a few ps. VASP, in r²SCAN+rVV10 without spin, then relaxed each glass's atoms and volume at 0 K. Springs kept the hot anions from pairing. So fast a quench leaves more disorder than a real glass has, and the composition may really crystallise or unmix.", "cell": "Number 2 of 6. One cell's values scatter about the glass's.", "atoms_in_the_cell": {"Al": 6, "B": 4, "O": 67, "Si": 21, "Ti": 5}, "structure": {"method": "A learned potential's quench, last relaxed in r²SCAN+rVV10 by our DFT code.", "cubic_cell_side_angstrom": 11.295, "positions_angstrom": {"Al": [[3.9, 11.11, 6.49], [0.63, 9.72, 3.98], [2.42, 9.19, 7.87], [4.19, 2.18, 8.0], [5.4, 2.02, 11.06], [6.24, 3.79, 8.25]], "B": [[1.47, 6.81, 6.13], [10.62, 5.54, 6.51], [1.06, 6.42, 1.35], [6.49, 6.7, 8.39]], "O": [[7.54, 3.14, 7.37], [3.01, 5.36, 7.41], [4.5, 8.05, 5.31], [8.98, 6.57, 3.37], [2.75, 3.01, 8.71], [10.64, 2.0, 3.35], [4.46, 10.73, 4.91], [11.0, 11.06, 7.97], [0.2, 6.27, 2.4], [2.34, 10.19, 0.56], [7.8, 0.53, 7.19], [0.03, 2.47, 10.08], [8.07, 2.36, 2.93], [9.74, 2.05, 8.14], [4.72, 5.17, 0.54], [0.82, 4.77, 8.99], [3.4, 1.53, 6.37], [6.95, 10.35, 9.18], [3.69, 1.18, 11.21], [5.87, 9.81, 2.72], [5.8, 2.64, 1.36], [9.74, 7.38, 10.22], [1.95, 9.12, 9.47], [6.51, 5.39, 8.82], [1.13, 1.73, 1.4], [1.11, 0.32, 10.14], [2.3, 9.09, 4.06], [6.44, 9.62, 6.69], [3.79, 0.07, 2.4], [0.54, 10.96, 2.78], [1.88, 1.66, 4.01], [2.16, 10.76, 7.09], [7.49, 9.97, 0.47], [5.87, 7.9, 0.87], [5.15, 0.5, 7.68], [2.54, 3.59, 0.14], [2.14, 6.54, 4.95], [5.6, 7.13, 7.44], [7.64, 5.79, 0.3], [7.42, 7.48, 8.97], [9.83, 8.08, 1.45], [2.06, 8.04, 6.58], [9.46, 4.18, 4.17], [0.72, 7.18, 0.26], [9.17, 0.12, 10.24], [5.95, 6.01, 2.96], [2.55, 3.71, 5.53], [7.26, 5.43, 5.09], [4.62, 5.35, 5.17], [9.26, 4.72, 9.45], [5.98, 0.99, 3.5], [11.16, 9.54, 10.98], [4.94, 10.24, 0.3], [4.11, 9.4, 7.46], [6.79, 1.06, 10.83], [3.08, 5.55, 9.93], [9.04, 1.96, 5.46], [9.62, 6.18, 5.86], [10.89, 8.35, 3.86], [2.31, 5.86, 1.33], [0.46, 6.28, 6.76], [5.89, 3.52, 3.84], [10.5, 4.28, 6.96], [0.17, 10.53, 5.44], [5.32, 2.74, 9.39], [0.85, 1.65, 6.41], [4.86, 3.6, 7.05]], "Si": [[2.41, 4.62, 8.77], [0.64, 0.05, 6.68], [6.6, 10.91, 7.72], [3.76, 4.53, 6.24], [2.91, 8.0, 5.0], [8.53, 1.96, 6.99], [5.92, 5.07, 4.25], [6.1, 9.47, 1.14], [7.59, 11.03, 10.53], [8.8, 5.57, 4.62], [2.13, 2.16, 5.52], [3.66, 11.08, 0.82], [9.28, 2.58, 3.98], [3.16, 5.09, 0.19], [6.43, 2.38, 2.81], [10.65, 8.05, 0.06], [10.3, 7.34, 2.81], [0.7, 1.23, 2.92], [5.01, 11.02, 3.44], [1.34, 10.06, 10.61], [5.26, 8.51, 6.69]], "Ti": [[1.67, 2.07, 11.06], [6.09, 6.17, 1.17], [10.59, 3.8, 8.75], [10.58, 0.8, 9.4], [8.37, 6.23, 10.01]]}}, "density": {"method": "The volume that VASP's r²SCAN+rVV10 gave after the learned potential's quench.", "known_error": "It was 4% from the measured density (root mean square) in 45 oxide glasses and dense films.", "g_per_cm3": 2.43}, "thermal_conductivity": {"method": "Calculated by the harmonic theory of Allen and Feldman, in r²SCAN+rVV10 without spin, by our plane-wave PAW DFT code. That relaxed the cell's atoms again at its volume, to 0.003 eV/Å, and found its force constants by perturbation theory, at 500 eV and Γ. They were interpolated to 4×4×4 wavevectors, with the long-ranged forces of the Born charges. A mode's diffusivity sums its couplings to the others by the heat flux, and we gave that sum's delta function a Gaussian's standard deviation of 1.5 meV, which is four spacings of the lower half of the modes. The modes have Bose–Einstein statistics, and the structure is frozen at every temperature. Anharmonicity, the long free paths of sound waves, any electrons' heat and a film's interfaces are left out.", "known_error": "It usually reads low, and it failed its check on films. For about 55 bulk oxide glasses at room temperature, it gave a median 0.8 of the measured value, and 0.65 to 1.1 for eight in ten. About a quarter of those were measured as diffusivities, which we multiplied by our own heat capacities. For 19 oxide and nitride films the median was 0.8 too, but that range was 0.5 to 1.6, and it predicted the changes between one laboratory's films no better than assuming none. In–Zn and In–Ga–Zn oxides read 0.45 to 0.75, and no oxide of Hf or Zr could be checked. Other temperatures are nearly unchecked, and the cold values can be much lower still, as Si₃N₄'s was at 100 K.", "at_300_k_w_per_m_k": 0.834, "along_x_y_and_z_at_300_k_w_per_m_k": [0.874, 0.803, 0.825], "by_temperature_w_per_m_k": {"100 K": 0.417, "150 K": 0.576, "200 K": 0.689, "250 K": 0.771, "300 K": 0.834, "400 K": 0.92, "500 K": 0.975, "600 K": 1.01}}, "dielectric_response": {"method": "Perturbation theory in r²SCAN+rVV10 by our DFT code, on a shifted 2×2×2 mesh, with the ions' part from the harmonic modes at Γ. One soft mode can dominate that part in a cell.", "known_error": "These weren't themselves checked against measurements. In 356 oxide cells both constants were a median 2% above those of a method in VASP, whose static constant erred by about 25% against measured oxides. That one was 1.6 to 1.8 times too high for five of nine films with much La or Zr, and only 0.4 to 0.6 of the four highest measured constants, those of Nb₂O₅, SrTa₂O₆, LaLuO₃ and a bismuth borate.", "electronic_dielectric_constant": 2.5, "static_dielectric_constant": 5.17, "mean_born_charges_e": {"Al": 2.75, "B": 2.21, "O": -1.74, "Si": 3.35, "Ti": 4.15}}, "run_times": ["r²SCAN+rVV10 relaxation, perturbation theory with a field and Allen–Feldman sums in our DFT code (103 atoms): 503 s on 16 vCPUs (AMD EPYC)."]}